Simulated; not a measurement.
{"formula": "Cu3AsS4", "space_group": "Pmn2_1", "property": "point defect", "of": {"defect": "As on Cu's site", "site": ["Cu", "2a", 0, 0.1595, 0]}, "method": {"name": "r²SCAN supercell at one k-point, searched from several starting structures in PBEsol, corrected for its size, and set against HSE06's band edges", "program": "VASP 6.6.1, with our DFT code for the band edges and the permittivity, and pydefect 0.10.1 for the correction", "known_error": "This sort of defect wasn't checked systematically, but donors' levels deeper than 0.1 eV were 0.4 eV from measured ones on average, and anion vacancies' 0.6 eV; formation energies were 0.5 eV off for Schottky and Frenkel pairs, nearly all in halides, and a like calculation of neutral oxygen vacancies was 0.8 eV off."}, "notes": ["Only the nearest neighbours are listed, so longer bonds may be left out.", "The remaining notes are on the crystal's structure and ground state.", "r²SCAN puts Cu's and Ag's filled d levels too high, so such a compound's gap is typically 0.6 to 1.1 eV too narrow, and can close."], "caution": "Some of these results are doubtful; see the notes after them.", "values": {"host_band_gap_eV": 0.94, "stable_charges": [0], "further_charges_may_be_stable": true, "transition_levels": [], "formation_energy_with_fermi_level_at_valence_band_top_eV": {"0": 2.11}, "formation_energy_with_fermi_level_in_mid_gap_eV": 2.11, "growth_for_these_energies": {"favours_the_defect": "most", "chemical_potentials_from_elements_at_0_K_eV": {"As": -0.7, "Cu": -0.58}, "in_equilibrium_with": ["the phases into which the crystal would decompose, in its place", "elemental S", "solid Cu₉As₄S₁₂ (structure by analogy)"]}}, "structure": {"cell": {"a": 7.373, "b": 6.407, "c": 6.127}, "sites": [["Cu", "2a", 0, 0.1595, 0], ["Cu", "4b", 0.2494, 0.3285, 0.5047], ["As", "2a", 0, 0.83, 0.498], ["S", "2a", 0, 0.1575, 0.3719], ["S", "2a", 0, 0.8268, 0.8646], ["S", "4b", 0.2489, 0.6626, 0.3747]], "relaxed_in": "r²SCAN", "starting_structure": "a measured one from the Crystallography Open Database"}, "ground_state": {"method": "r²SCAN", "program": "our DFT code", "energy_above_hull_meV_per_atom": 24, "magnetic_order": "none"}, "notes_on_the_results": {"notes": ["Charges from +4 to 0 were calculated, in a supercell of 64 atoms whose images lie 11.5 Å apart. There, at one mean-value k-point, away from Γ, VASP relaxed 14 defect structures with PBEsol, and then, with r²SCAN, the best at each charge that the defect held. A relaxation stops, often at its first step in the second functional, once it is predicted to gain under 4 meV more in the first or 8 meV in the second, and that gain is counted. One that runs out of steps may have up to 50 meV left. The size correction (after Kumagai and Oba) uses a static permittivity of 13.2 to 14.4 by axis, from our DFT code's perturbation theory with r²SCAN. That functional gives this crystal a direct gap of only 0.16 eV, so the permittivity is a rough one, from a coarse k-mesh that avoids the points of high symmetry. Of two sites it is on the one that is lowest at a charge of +4, by 0.58 eV in PBEsol. Its other charges were started only there, and on another site its levels may differ.", "Aligned by the mean electrostatic potential, HSE06's valence-band top lies 0.61 eV below r²SCAN's, and its conduction-band bottom 0.15 eV above r²SCAN's, whose gap is 0.18 eV with the supercell's settings. Unless it is said below, a deep level stays put while those edges move, so its depth changes by that edge's shift.", "The defect is neutral at every Fermi level, with no level in the gap.", "At a charge of 0, it has 3 S at 2.13 to 2.49 Å, where Cu had 4 S at 2.28 to 2.31 Å (of which 1 S is now 2.77 Å away), and lies 0.7 Å off the site, and one S atom has moved 0.7 Å off its site.", "These energies put the crystal 24 meV per atom above its competing phases of other formulas, which is within the functional's error, so it is taken as level with them, which narrows the chemical potentials' range or fixes them.", "No run was made at a negative charge, since the search stops where PBEsol shows no level of the defect's own for more electrons, so such a state isn't ruled out.", "Another form of this crystal is 2 meV per atom lower, so this one may be unstable to a distortion that this supercell can't hold."]}, "run_times": {"this_property": ["Our DFT code, r²SCAN single point (16 atoms, 36 k-points): 14 s on 4 vCPUs (AMD EPYC).", "Our DFT code, HSE06 single point with band energies, 2 runs (16 atoms, 54 k-points): 2.5 min (bands at 2 k-points) and 2.8 min (bands at 4 k-points) on 16 vCPUs (AMD EPYC).", "Our DFT code, HSE06 single point (16 atoms, 54 k-points): 87 s on 16 vCPUs (AMD EPYC).", "Our DFT code, r²SCAN single point with band energies (16 atoms, 64 k-points, bands at 4 k-points): 14 s on 4 vCPUs (AMD EPYC).", "Our DFT code, r²SCAN DFPT permittivity and Born charges with their ground state (16 atoms, 36 k-points): 4.2 min on 16 vCPUs (AMD EPYC).", "Our DFT code, r²SCAN DFPT Γ-point phonons with their ground state (16 atoms, 36 k-points): 45 min on 16 vCPUs (AMD EPYC).", "pydefect, finite-size charge corrections, 9 runs: 2 to 3 s each on 4 vCPUs (AMD EPYC), summing to 20 s.", "Its runs, timed or not, include those on the perfect crystal, and any on an element, but not those behind its hull of competing phases."]}}